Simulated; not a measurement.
{"formula": "HfRh4Al3", "space_group": "R-3m", "property": "surface energy and work function", "of": {"face": "(1 1 -2 0)", "termination": "HfRh4Al3, with HfRh4Al3 at 2.16 Å beneath it as cut"}, "method": {"name": "r²SCAN on a slab", "program": "dft", "known_error": "In our r²SCAN tests, work functions were 0.2 eV too low on average and up to 0.7 (37 faces of 16 crystals), and five elements' mean surface energies within 21% of measurement; compounds' are untested."}, "notes": ["The surface stress is rough: in our test on one face of a metal, it went from 0.8 to 1.9 N/m with the mesh and the thickness.", "The cut breaks 22.7 Rh–Al (2.63 to 2.64 Å), 11.3 Rh–Rh (3.01 to 3.03 Å), 7.6 Al–Al (3.03 Å), 7.6 Hf–Al (3.09 Å) and 7.6 Hf–Rh (2.68 Å) bonds per nm², for the two new faces together.", "The slab is bare and stoichiometric. A learned potential (PET-OMat) chose its cut and starting positions, from which r²SCAN relaxed it. A reconstruction may have been missed, and no other thickness was tried.", "The values leave out spin–orbit coupling."], "values": {"surface_energy_J_per_m2": 1.81, "work_function_eV": 4.71, "tensile_surface_stress_averaged_over_directions_N_per_m": 4.5, "outer_atoms_move_out_from_slab_middle_A": {"Hf": 0.12, "Al": {"least": -0.04, "greatest": 0.12}, "Rh": {"least": -0.17, "greatest": -0.05}}}, "structure": {"cell": {"a": 4.319, "c": 21.245}, "sites": [["Hf", "3a", 0, 0, 0], ["Rh", "6c", 0, 0, 0.1271], ["Rh", "6c", 0, 0, 0.3798], ["Al", "3b", 0, 0, 0.5], ["Al", "6c", 0, 0, 0.2475]], "relaxed_in": "r²SCAN", "starting_structure": "a calculated one from the Alexandria database", "slab": {"atoms": 40, "thickness_A": 10.8, "surface_cell": {"a": 7.51, "b": 7.48, "gamma": 109.4}}}, "ground_state": {"method": "r²SCAN", "program": "dft", "energy_above_hull_meV_per_atom": 35, "magnetic_order": "none"}, "run_times": {"this_property": ["The learned potential PET-OMat, first guess at the structure, which DFT may not use (8 atoms): 10 s on 4 vCPUs (AMD EPYC).", "The learned potential PET-OMat, screening and relaxations of candidate slabs, 3 runs (at most 112 atoms): from 28 s (1 face) to 3.2 min (15 faces) on 16 vCPUs (AMD EPYC), summing to 4.5 min.", "r²SCAN relaxation in a fixed cell, 6 runs (cell with vacuum, 5 steps): from 9 s (16 atoms, 81 k-points) to 3.5 min (48 atoms, 25 k-points) on 16 vCPUs, summing to 6.8 min.", "r²SCAN single point, 9 runs: from 24 s (8 atoms, 1,984 k-points) to 1.9 min (16 atoms, 1,040 k-points) on 16 vCPUs, summing to 10 min.", "r²SCAN single point, 2 runs: 76 s (16 atoms, 169 k-points, cell with vacuum) and 93 s (8 atoms, 1,690 k-points) on 4 vCPUs (Intel Xeon).", "Together these used 5.9 vCPU-hours.", "These runs were for 6 cuts of its faces together."]}}